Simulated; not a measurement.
{"formula": "Y2ScPt2", "space_group": "P4/mbm", "property": "relaxed structure and formation energy", "method": {"name": "r²SCAN", "program": "our DFT code", "known_error": "On alloys and other crystals with few anions or none in our tests, it missed measured formation enthalpies by 0.05 eV per atom and volumes by 1.5% on average. Its competing phases and elements may have used any of our builds. Put on one zero, their energies agreed within 0.13 meV per atom in nine of ten, but about one magnetic run in fifty ended in another state."}, "notes": ["A learned potential took the relaxation's first steps, and DFT finished it. No distortion of lower symmetry was looked for, except any that an order of spins or orbitals brings, so the crystal may be unstable against one.", "The values with spin–orbit coupling rest on a further run, with no atom moved. All the others leave it out. In our tests on six compounds, our DFT code and VASP differed by 0.01 eV per atom on average in the coupling's effect on the formation energy.", "The hull is built from a list of measured and predicted phases of these elements, in the same method. Most of those were relaxed by a learned potential and then loosely by DFT, which in a few left the potential's cell as it was.", "In our tests the cohesive energies of 22 transition metals missed by 0.4 eV per atom on average, and a compound carries its elements' errors in proportion.", "The states at the Fermi level are averaged over about 0.1 eV.", "The formation energy is relative to hcp Y (ferromagnetic in r²SCAN, unlike the real metal; the moments lower that metal by about 40 meV per Y atom), hcp Sc (ferromagnetic in r²SCAN, unlike the real metal; the moments lower that metal by about 40 meV per Sc atom) and fcc Pt.", "Our list of phases has no other structure of this formula, so none was compared."], "values": {"formation_energy_eV_per_atom": -1.119, "energy_above_hull_meV_per_atom": 56, "cohesive_energy_eV_per_atom": 5.84, "band_gap_eV": 0.0, "states_at_fermi_level_per_eV_per_atom": 0.57, "unenhanced_sommerfeld_coefficient_mJ_per_K2_per_mol_of_atoms": 1.35, "density_g_per_cm3": 9.05, "volume_Å3_per_atom": 22.5, "magnetic_order": "none", "formation_energy_with_spin_orbit_eV_per_atom": -1.103, "band_gap_with_spin_orbit_eV": 0.0, "states_at_fermi_level_with_spin_orbit_per_eV_per_atom": 0.58, "dimensions_of_bonding": 3, "is_polar": false, "nearest_neighbours_Å": {"Sc–Pt": 2.86, "Y–Pt": 2.89}, "neighbours": {"Y": "6 Pt (2 at 2.89 and 4 at 3.06 Å), 4 Sc at 3.44 Å and 1 Y at 3.46 Å", "Sc": "4 Pt at 2.86 Å and 8 Y at 3.44 Å [distorted cuboctahedron]", "Pt": "2 Sc at 2.86 Å, 6 Y (2 at 2.89 and 4 at 3.06 Å) and 1 Pt at 2.94 Å"}, "lowest_mixture_of_other_formulas": [{"formula": "YScPt", "space_group": "Pnma", "share_of_atoms": 0.6, "formation_energy_eV_per_atom": -1.057, "structure_is_from": "our own calculations"}, {"formula": "YPt", "space_group": "Pnma", "share_of_atoms": 0.4, "formation_energy_eV_per_atom": -1.351, "structure_is_from": "the Materials Project"}], "energy_above_that_mixture_meV_per_atom": 56}, "structure": {"cell": {"a": 7.402, "c": 4.106}, "sites": [["Y", "4g", 0.1654, 0.6654, 0], ["Sc", "2b", 0, 0, 0.5], ["Pt", "4h", 0.3595, 0.8595, 0.5]], "relaxed_in": "r²SCAN", "before_relaxation": {"source": "a calculated one from the Alexandria database", "space_group": "P4/mbm", "cell": {"a": 7.412, "c": 4.144}, "sites": [["Y", "4g", 0.1658, 0.6658, 0], ["Sc", "2b", 0, 0, 0.5], ["Pt", "4h", 0.3596, 0.8596, 0.5]]}}, "notes_on_the_results": {"notes": ["No lower state came from starting with parallel or opposed spins."]}, "run_times": {"relaxation_and_ground_state": ["The learned potential PET-MAD, first guess at the structure, which DFT may not use (10 atoms): 11 s on 4 vCPUs (AMD EPYC).", "Our DFT code, r²SCAN single point, 8 runs (10 atoms): from 9 s (160 k-points, light settings) to 21 s (160 k-points, spin-polarised, light settings) on 4 vCPUs (AMD EPYC), summing to 1.9 min.", "Our DFT code, r²SCAN single point, 3 runs (20 atoms, spin-polarised, light settings): from 16 s to 23 s (both of those: 96 k-points) on 16 vCPUs (AMD EPYC), summing to 59 s.", "Our DFT code, r²SCAN relaxation (10 atoms, 160 k-points, 6 steps): 20 s on 4 vCPUs (AMD EPYC).", "Our DFT code, r²SCAN single point with band energies (10 atoms, 192 k-points, bands at 119 k-points): 12 s on 16 vCPUs (AMD EPYC).", "Our DFT code, r²SCAN single point with density of states (10 atoms, 108 k-points, 864-point k-mesh for the density of states): 21 s on 4 vCPUs (AMD EPYC).", "Our DFT code, r²SCAN+SOC single point with density of states (10 atoms, 108 k-points, 864-point k-mesh for the density of states): 23 s on 16 vCPUs (AMD EPYC).", "Together these used 36 vCPU-minutes."]}}